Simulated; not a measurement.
{"formula": "NbRuSb", "space_group": "F-43m", "property": "Seebeck coefficient against doping and temperature", "of": {"carriers": "electrons"}, "method": {"name": "Boltzmann equation at a constant relaxation time, on HSE06's bands with spin–orbit coupling, as our own script fitted them to its levels and r²SCAN's", "program": "The DFT code and BoltzTraP2 26.3.1", "known_error": "In our tests on 16 doped crystals with gaps under 1 eV in r²SCAN, it missed 66 measured coefficients by 20 μV/K in the median, and nine in ten by under 70."}, "notes": ["BoltzTraP2 interpolated the bands from 164 k-points that symmetry leaves distinct, and misses further points near the edges by about 1 meV.", "In an intermetallic compound of a transition metal, HSE06 can make the gap far too wide.", "Each mass is that of one parabolic band with as many electrons and the same conductivity or Seebeck coefficient. Those are of the electrons alone, and count the undoped crystal's own among them.", "While one sign of carrier conducts, the coefficient depends on how the relaxation time changes with energy, and not on its length. The second set of values has scattering in proportion to the density of states, which in doped crystals missed measurements by more, nearly always falling short, and sometimes had the wrong sign.", "Doping only moves the Fermi level in the static crystal's bands, which is crude at 10²¹ per cm³. Phonon drag and polarons are left out, and whether the crystal can be so doped or so heated isn't calculated."], "caution": "Some of these results are doubtful; see the notes after them.", "structure": {"cell": {"a": 6.162}, "sites": [["Nb", "4a", 0, 0, 0], ["Ru", "4c", 0.25, 0.25, 0.25], ["Sb", "4b", 0.5, 0.5, 0.5]], "relaxed_in": "r²SCAN", "starting_structure": "a calculated one from the Materials Project"}, "values": {"net_doping_per_cm3": [1e+18, 1e+19, 1e+20, 1e+21], "seebeck_coefficient_microvolt_per_K": {"300 K": [-441, -248, -91, -36], "600 K": [-536, -340, -160, -73], "900 K": [-527, -402, -218, -108]}, "seebeck_coefficient_with_scattering_by_density_of_states_microvolt_per_K": {"300 K": [-388, -199, -56, 19], "600 K": [-478, -283, -108, 10], "900 K": [-514, -334, -148, -5]}, "conductivity_over_relaxation_time_1e18_per_ohm_m_s": {"300 K": [0.087, 0.86, 8.1, 59], "600 K": [0.081, 0.81, 7.7, 58], "900 K": [0.085, 0.74, 7.1, 55]}, "undoped_seebeck_coefficient_microvolt_per_K": {"600 K": -270, "900 K": -164}, "undoped_seebeck_coefficient_with_scattering_by_density_of_states_microvolt_per_K": {"600 K": -775, "900 K": -525}, "undoped_conductivity_over_relaxation_time_1e18_per_ohm_m_s": {"600 K": 0.00075, "900 K": 0.036}, "undoped_carriers_of_each_sign_per_cm3": {"600 K": 6200000000000000.0, "900 K": 3.2e+17}, "fermi_level_above_the_conduction_band_bottom_eV": {"300 K": [-0.07, 0.0, 0.11, 0.42], "600 K": [-0.19, -0.07, 0.08, 0.4], "900 K": [-0.34, -0.16, 0.04, 0.36]}, "conductivity_mass_in_electron_masses": {"300 K": [0.32, 0.33, 0.35, 0.48], "600 K": [0.35, 0.35, 0.37, 0.49], "900 K": [0.38, 0.38, 0.39, 0.51]}, "seebeck_mass_in_electron_masses": {"300 K": [0.67, 0.67, 0.69, 1.2], "600 K": [0.69, 0.7, 0.72, 1.3], "900 K": [0.76, 0.77, 0.8, 1.3]}, "highest_power_factor_over_relaxation_time_1e10_W_per_m_K2_s": {"300 K": 7.7, "600 K": 31, "900 K": 65}, "doping_at_that_power_factor_per_cm3": {"300 K": 1e+21, "600 K": 1e+21, "900 K": 1e+21}, "seebeck_coefficient_at_that_power_factor_microvolt_per_K": {"300 K": -36, "600 K": -73, "900 K": -108}, "with_a_coefficient_of_at_least_100_microvolt_per_K": {"highest_power_factor_over_relaxation_time_1e10_W_per_m_K2_s": {"300 K": 7.1, "600 K": 20}, "doping_at_that_power_factor_per_cm3": {"300 K": 5e+19, "600 K": 2e+20}, "seebeck_coefficient_at_that_power_factor_microvolt_per_K": {"300 K": -132, "600 K": -122}}, "gap_of_these_bands_eV": 1.0}, "ground_state": {"method": "r²SCAN", "program": "dft", "energy_above_hull_meV_per_atom": 0, "magnetic_order": "none"}, "notes_on_the_results": {"notes": ["The bands are r²SCAN's, corrected by a fit to HSE06's own levels at 58 k-points. Near the edges the fit misses a point that is left out of it by about 4 meV, on average.", "The bands have a gap of 1.00 eV, against a gap of 0.55 eV in r²SCAN with spin–orbit coupling.", "Within 0.3 eV of their bottom, the conduction bands have minima at X (3 valleys). Valleys with a barrier of under 15 meV between them count as one.", "The undoped crystal's own electrons and holes change the coefficient by 10 μV/K or more up to 10¹⁸ per cm³ at 900 K, and the second set's often at heavier doping and lower temperature too. Those values hang on the gap, and on giving electrons and holes the same relaxation time.", "The undoped values hang on the gap, and the coefficient above all on the assumption that electrons and holes have the same relaxation time. At 600 K they hold only for a perfect crystal, since a real one's defects can outnumber so few carriers. At 600 K the coefficient can be tens of μV/K off, since the sums count no state over 18 kT from the Fermi level. At 300 K the gap is too wide for the sums to give them.", "The highest power factor is sought among the dopings of 10¹⁷ to 10²¹ per cm³ that give the coefficient the carriers' own sign, and leave the Fermi level within 0.5 eV of the gap. At 300, 600 and 900 K it is still rising at one of those limits. At 300 and 600 K its coefficient is under 100 μV/K in size, so the carriers' own conduction of heat would leave a poor thermoelectric.", "The remaining notes are on the crystal's structure and ground state.", "Without spin–orbit coupling, a narrow gap in r²SCAN of a compound of Sb, Te, Hg or Tl can be too wide as well as too narrow."]}, "run_times": {"this_property": ["r²SCAN+SOC single point with band energies, 5 runs (3 atoms, 7×7×7 k-mesh): from 9 s (bands at 35 k-points) to 26 s (bands at 106 k-points) on 4 vCPUs, summing to 72 s.", "Gaussian-process model of a hybrid's correction to the bands, 3 runs: 1 to 2 s each on 4 vCPUs (AMD EPYC), summing to 4 s.", "HSE06+SOC single point with band energies, 2 runs (3 atoms, 5×5×5 k-mesh, light settings): 49 s (bands at 20 k-points) and 51 s (bands at 28 k-points) on 16 vCPUs (AMD EPYC).", "BoltzTraP2, band interpolation and Boltzmann transport (3 atoms, 10 bands, 164 irreducible k-points): 7 s on 4 vCPUs (AMD EPYC).", "BoltzTraP2, band interpolation and search for valleys (3 atoms, 10 bands, 164 irreducible k-points): 3 s on 4 vCPUs (AMD EPYC).", "Together these used 32 vCPU-minutes."]}}